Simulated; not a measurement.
{"formula": "MoCr2Ni9", "space_group": "P4/mmm", "property": "magnetocrystalline anisotropy and orbital moments", "method": {"name": "r²SCAN with spin–orbit coupling, in the projected form, by second variation, summed by tetrahedra", "program": "dft", "known_error": "On 20 ferromagnetic metals in our tests, given their measured structures and orders, it had the measured easy direction for 16 and the anisotropy constant within a factor of two for 10, but another order can reverse its sign. r²SCAN has no unique form for spins that can tilt. On 60 random magnets with small cells, in the DFT code but with smearing, older PAW data and coarser k-meshes, the spin–orbit part in its multicollinear form, which we trust less, differed from the projected form's by a median of 21%, and had the other sign for 6. In the projected form, second variation came within 10% of self-consistent runs for 56 of the 58 of those that had both."}, "notes": ["The anisotropy field is 2K/M, the magnetic hardness is √(K/μ₀M²), and the bound on the energy product is for a coercivity as large as that field.", "The anisotropy is for 0 K, and includes the dipolar energy. We haven't tested the orbital moments against measurements.", "An element's sites are numbered as they come in the structure.", "The remaining notes are on the crystal's structure and ground state.", "r²SCAN puts the magnetic metals Cr, Fe and Co too low in energy beside many of their compounds, so one that has been made can seem unstable, most of all where that element is among its competing phases.", "r²SCAN can give a metal moments that are too large, or that the real one lacks, and can choose the wrong order."], "values": {"anisotropy_constant_MJ_per_m3": 0.36, "anisotropy_energy_meV_per_magnetic_atom": 0.15, "easy_axis": "c", "direction_is_clear_of_the_k_point_error": true, "anisotropy_field_T": 1.7, "magnetic_hardness_parameter": 1.24, "bound_on_the_energy_product_kJ_per_m3": 59, "spin_magnetisation_T": 0.54, "orbital_moments_μB": {"spins along c": {"Mo": -0.027, "Cr": 0.011, "Ni2": 0.025, "Ni3": 0.018}, "spins along a": {"Mo": -0.014, "Cr": 0.007, "Ni2": 0.027, "Ni3": 0.019}}}, "structure": {"cell": {"a": 3.562, "c": 10.655}, "sites": [["Mo", "1a", 0, 0, 0], ["Cr", "2g", 0, 0, 0.3391], ["Ni", "1c", 0.5, 0.5, 0], ["Ni", "2e", 0, 0.5, 0.5], ["Ni", "2h", 0.5, 0.5, 0.3329], ["Ni", "4i", 0, 0.5, 0.1661]], "relaxed_in": "r²SCAN", "starting_structure": "a calculated one from the Alexandria database"}, "ground_state": {"method": "r²SCAN", "program": "dft", "energy_above_hull_meV_per_atom": 41, "magnetic_order": "ferromagnetic"}, "notes_on_the_results": {"notes": ["Spin–orbit coupling is added to the collinear state by second variation. In r²SCAN the spin moments within atomic spheres are Mo 0.29, Cr 2.78, Ni2 −0.13, Ni3 −0.05, Ni4 0.09 μB.", "The easy axis is c. Spins at right angles to it, along a, cost 0.152 meV per magnetic atom more, so K = 0.361 MJ/m³, to within about 0.151 from the k-points and how they are summed.", "In meV per magnetic atom, the energy along a less that along c is made of +0.039 from spin–orbit coupling in second variation with smearing, +0.127 from removing the smearing and −0.014 from the dipolar fields between the atoms (without a sample's shape). Half the change in each element's spin–orbit energy is Mo +0.050, Cr −0.025, Ni +0.011. That splits what two elements cause together equally between them, and would add up to the first part if second order were exact. The shares leave out what removing the smearing adds, so they are at best a rough guide to which element causes the anisotropy.", "Orbital moments are means over a site's atoms, projected on orthogonalised (Löwdin) atomic orbitals, in second variation, and positive where parallel to the atom's spin.", "The dipolar part is summed over the spin density of the run without spin–orbit coupling. It leaves out each atom's field on itself, taking an atom to be all the points that lie nearest to it.", "In its projected form, r²SCAN sees the spin density only along the direction that is being tested, so a tilt of the spins away from that direction has no exchange field.", "The finest k-mesh has 7,776 points. The directions' energies are summed on it by tetrahedra, which have no smearing but converge more slowly with the k-mesh. The density, the spin and orbital moments and the elements' shares have a Gaussian smearing of 0.1 eV. The PAW data and the cutoff, of 528 eV, are the defaults of the DFT code."]}, "run_times": {"this_property": ["r²SCAN single point (12 atoms, 288 k-points, spin-polarised): 35 s on 4 vCPUs (Intel Xeon).", "NumPy and SciPy, dipolar sum over the spin density: 7 s on 4 vCPUs (Intel Xeon).", "r²SCAN single point with force-theorem magnetic anisotropy, continued from the converged state, 2 runs (12 atoms, 288 k-points, spin-polarised): 6.0 min (2,304-point k-mesh for the non-self-consistent bands) and 14 min (7,776-point k-mesh for the non-self-consistent bands) on 4 vCPUs (Intel Xeon).", "Together these used 81 vCPU-minutes."]}}